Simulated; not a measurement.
{"formula": "Cs2TlBi", "space_group": "P2_1/m", "property": "refractive index and optical absorption", "method": {"name": "r²SCAN with spin–orbit coupling, by independent particles, with the shift that would give HSE06's gap without the coupling, and without excitons, local fields or phonons", "program": "dft", "known_error": "In our tests it missed 15 measured gaps of compounds of Tl, Pb or Bi by 0.4 eV on average, mostly too low, and eight refractive indices were 4% too high."}, "notes": ["Each transition is smeared by 0.1 eV, which limits how well an onset is placed.", "The remaining notes are on the crystal's structure and ground state.", "The ground state's two gaps alone don't show whether spin–orbit coupling has inverted the bands.", "Without spin–orbit coupling, the gap in r²SCAN+rVV10 of a compound of Pb, Bi or Po can be far wider than the real one, as it is in PbTe and Bi₂Te₃.", "With spin–orbit coupling a gap in r²SCAN+rVV10 is usually too narrow, unless the bands are inverted, so it needn't be nearer the real one than the gap without."], "values": {"refractive_index_at_long_wavelengths": 3.36, "electronic_permittivity": 11.3, "refractive_index_at_589_nm": 2.49, "refractive_index_at_589_nm_by_polarisation": {"along b": 2.43, "at 37° from c": 2.3, "at 17° from a": 2.98}, "birefringence_at_long_wavelengths": 1.738, "birefringence_at_589_nm": 0.676, "abbe_number": null, "onset_of_direct_absorption_at_1_per_μm_eV": 0.56, "onset_above_band_gap_eV": 0.1, "onset_of_direct_absorption_at_10_per_μm_eV": 1.21, "direct_absorption_at_589_nm_per_μm": 25, "efficiency_of_an_ideal_solar_cell_0.5_μm_thick_by_direct_absorption_percent": 12.1}, "structure": {"cell": {"a": 7.804, "b": 4.845, "c": 11.15, "beta": 109.35}, "sites": [["Cs", "2e", 0.2188, 0.25, 0.4272], ["Cs", "2e", 0.7275, 0.25, 0.9244], ["Tl", "2e", 0.6496, 0.25, 0.2817], ["Bi", "2e", 0.1539, 0.25, 0.7819]], "relaxed_in": "r²SCAN+rVV10", "starting_structure": "a calculated one from the Alexandria database"}, "ground_state": {"method": "r²SCAN+rVV10", "program": "dft", "energy_above_hull_meV_per_atom": 33, "magnetic_order": "none"}, "notes_on_the_results": {"notes": ["Every transition is moved up by 0.23 eV, which without the coupling would make the least direct gap 0.81 eV, as in HSE06. The coupling narrows r²SCAN's least direct gap by 0.25 eV, to 0.33 eV, which the shift makes 0.56 eV. It narrows r²SCAN's band gap by 0.23 eV, and the same change turns the 0.69 eV in HSE06 into 0.46 eV.", "Some polarisation reaches 1 per μm at 0.56 eV, and at 0.77 eV all of them do, a spread of 0.21 eV. The first polarisation lies at 19° from a and the last at 40° from c, 89° apart.", "Up to 8 eV, the mean ε₂, smoothed by 0.1 eV, has peaks of 9.7 at 1.4 eV, 7.6 at 2.6 eV and 3.9 at 7.1 eV.", "Light of 589 nm lies above the direct gap, so the index there is the real part of a complex one, which we haven't tested and which can change fast with the wavelength. The mean index doesn't rise from 656 nm to 486, where it is 2.79 and 2.59, so it has no Abbe number.", "Sunlight (AM1.5G) offers 66.8 mA/cm² above the band gap of 0.46 eV, of which a film 500 nm thick on a mirror, with no reflection at its front, absorbs 63.7 by direct transitions. With only the radiative loss of a perfect absorber with that gap, a film's efficiency would be 12.1%.", "Without the coupling, by the same functional and shift, absorption would reach 1 per μm at 0.82 eV, which is 0.13 eV above its band gap of 0.69 eV; the spread between polarisations would be 0.28 eV; at 589 nm the absorption would be 29 per μm and the index 3.05; a film's efficiency would be 19.9%.", "The remaining notes are on the crystal's structure and ground state.", "The crystal lies 33 meV per atom above another structure of this formula, one built by analogy with a form of K₂SnBi, in space group Pbcm."]}, "run_times": {"this_property": ["r²SCAN single point, 2 runs (8 atoms): 9 s (24 k-points) and 22 s (96 k-points) on 4 vCPUs (Intel Xeon).", "r²SCAN single point with band energies (8 atoms, 60 k-points, bands at 113 k-points): 14 s on 16 vCPUs (Intel Xeon).", "r²SCAN single point with band energies, 2 runs (8 atoms, 60 k-points): 27 s (bands at 26 k-points) and 35 s (bands at 48 k-points) on 4 vCPUs (Intel Xeon).", "HSE06 single point with band energies (8 atoms, 50 k-points, bands at 10 k-points): 43 s on 32 vCPUs (Intel Xeon).", "r²SCAN+SOC single point with band energies (8 atoms, 36 k-points, with a search for the band edges over many further k-points): 15 s on 16 vCPUs (Intel Xeon).", "r²SCAN+SOC ground state and band symmetries (8 atoms, 96 k-points): 54 s on 16 vCPUs (AMD EPYC).", "r²SCAN+SOC single point with independent-particle optics (8 atoms, 96 k-points, 768-point k-mesh for the optics, 222 bands): 3.4 min on 16 vCPUs (AMD EPYC).", "r²SCAN single point with independent-particle optics (8 atoms, 96 k-points, 768-point k-mesh for the optics, 111 bands): 60 s on 16 vCPUs (Intel Xeon).", "r²SCAN single point with independent-particle optics (8 atoms, 96 k-points, 48-point k-mesh for the optics, 111 bands, k·p interpolation between the k-points): 2.5 min on 4 vCPUs (Intel Xeon).", "Together these used 2.2 vCPU-hours."]}}